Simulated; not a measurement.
{"formula": "Sr3Ru4O12", "space_group": "I4/mmm", "property": "Bader charges", "method": {"name": "r²SCAN, with Bader's analysis of the density", "program": "our DFT code", "known_error": "In our tests on over 100 crystals, our DFT code's and VASP's mean charges of an element differed by 0.01 e in the median, and by about 0.3 e at most, in perchlorates, where our DFT code's match a calculation with all the electrons."}, "notes": ["Sites are numbered by element in the order of the structure's list, and are given only where an element's atoms differ by 0.05 e or more.", "A Bader charge is not an oxidation state: in a salt it's usually smaller, and in an alloy it also counts how the atoms share the space.", "Our own script averages the atoms' charges, and gives any maximum of the density on a bond between two like atoms of a non-metal or metalloid to those atoms.", "Electrons between the atoms, as in an electride, count as an atom's unless the density has a maximum there.", "The remaining notes are on the crystal's structure and ground state.", "Without a U, r²SCAN can turn an insulating oxide or halide with moments into a metal.", "r²SCAN can give a metal moments that are too large, or that the real one lacks, and can choose the wrong order."], "caution": "The crystal's structure or ground state is in some doubt; see the notes after the results.", "structure": {"cell": {"a": 7.796, "c": 7.73}, "sites": [["Sr", "2a", 0, 0, 0], ["Sr", "4c", 0, 0.5, 0], ["Ru", "8f", 0.25, 0.25, 0.25], ["O", "8h", 0.2788, 0.2788, 0], ["O", "16n", 0, 0.2568, 0.2126]], "relaxed_in": "r²SCAN", "starting_structure": "a calculated one from the Alexandria database"}, "values": {"mean_charges_e": {"Sr": 1.64, "Ru": 2.0, "O": -1.07}, "charges_of_unlike_sites_e": {"O1": -1.03, "O2": -1.1}, "mean_basin_volumes_Å3": {"Sr": 14.9, "Ru": 10.2, "O": 12.3}}, "ground_state": {"method": "r²SCAN", "program": "our DFT code", "energy_above_hull_meV_per_atom": 57, "magnetic_order": "ferromagnetic", "kind_of_order_is_decided_in_this_method": false}, "notes_on_the_results": {"notes": ["The remaining notes are on the crystal's structure and ground state.", "The crystal's relaxation began in space group Im-3 with 19 atoms in the primitive cell, and didn't keep that symmetry.", "The ground state leaves out spin–orbit coupling, which is strong on Ru, and can change or remove the moments, and with them the order and any gap."]}, "run_times": {"this_property": ["Our DFT code, r²SCAN single point with Bader charges (76 atoms, 128 k-points, spin-polarised): 15 min on 16 vCPUs (AMD EPYC)."]}}